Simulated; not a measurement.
{"formula": "Ca3AsCl3", "space_group": "Pm-3m", "property": "point defect", "of": {"defect": "interstitial As"}, "method": {"name": "HSE06 supercell at one k-point, with the atoms held where r²SCAN+rVV10 left them after a search in PBEsol, and corrected for its size", "program": "VASP 6.6.1, with our DFT code for the band gap and the permittivities, and pydefect 0.10.1 for the correction", "known_error": "This sort of defect wasn't checked systematically, but donors' levels deeper than 0.1 eV were 0.3 eV from measured ones on average, and anion vacancies' 0.5 eV."}, "notes": ["Charges from +1 to −3 were calculated, in a supercell of 56 atoms whose images lie 11.4 Å apart. There, at one k-point, VASP relaxed 23 defect structures with PBEsol, and then, with r²SCAN+rVV10, the best at each charge that the defect held. A relaxation stops, often at its first step in the second functional, once it is predicted to gain under 4 meV more in the first or 8 meV in the second, and that gain is counted. One that runs out of steps may have up to 50 meV left. The size correction (after Kumagai and Oba) uses a static permittivity of 9.4.", "Each charge's spin was chosen in PBEsol, at a k-point that splits degenerate levels, so a higher one may be the true one. Only a few of its possible places were calculated, so a lower one may have been missed. Only the nearest neighbours are listed, so longer bonds may be left out.", "The remaining notes are on the crystal's structure and ground state.", "The gap in r²SCAN+rVV10 is typically 20 to 30% too narrow, by our tests."], "caution": "Some of these results are doubtful; see the notes after them.", "structure": {"cell": {"a": 5.716}, "sites": [["Ca", "3c", 0, 0.5, 0.5], ["As", "1b", 0.5, 0.5, 0.5], ["Cl", "3d", 0.5, 0, 0]], "relaxed_in": "r²SCAN+rVV10", "starting_structure": "a calculated one from the Materials Project"}, "values": {"host_band_gap_eV": 2.73, "stable_charges": null, "transition_levels": [{"charges": "+1/-1", "above_valence_band_eV": 0.61, "below_conduction_band_eV": 2.12}, {"charges": "-1/-2", "above_valence_band_eV": 2.12, "below_conduction_band_eV": 0.61}, {"charges": "-2/-3", "above_valence_band_eV": 2.25, "below_conduction_band_eV": 0.48}]}, "ground_state": {"method": "r²SCAN+rVV10", "program": "our DFT code", "energy_above_hull_meV_per_atom": 0, "magnetic_order": "none"}, "notes_on_the_results": {"notes": ["VASP then ran HSE06 on five of the defect's structures and on the perfect cell, with the atoms held. Those are the states that were stable in r²SCAN or might become so, and the hybrid hasn't tested any other charge. The valence-band top is the perfect cell's highest level, moved by r²SCAN's step from its k-point to the true top, and the gap of 2.7 eV is HSE06's by our DFT code.", "The study in r²SCAN has these doubts. A separate search, for the crystal's doping limits, found this defect lower, with a formation energy at the valence-band top of 1.90 eV at a charge of +3 and 2.08 eV at +2. So which charges are stable isn't settled, nor is any level or energy that this undercuts. The hybrid ran only on its structures, so a level beside a charge of +3 and +2 isn't settled here either.", "As the Fermi level rises through the gap, the defect's charge seems to go from +1 to −1, then −2, then −3. (+1/−1) lies 0.61 eV above the valence-band top and 2.12 eV below the conduction-band bottom. It takes more than one electron at once (negative U), and there the charge 0 lies 0.13 eV higher. (−1/−2) lies 2.12 eV above the valence-band top and 0.61 eV below the conduction-band bottom. (−2/−3) lies 2.25 eV above the valence-band top and 0.48 eV below the conduction-band bottom.", "Counting from the valence-band top, the study from r²SCAN+rVV10's energies, in the same gap, has (+1/−1) at 0.50 eV; (−1/−2) at 1.88 eV; (−2/−3) at 2.15 eV.", "At a charge of −3, it has 5 Ca at 3.01 to 3.13 Å and 2 Cl at 3.46 to 3.57 Å, and 2 Cl atoms have moved 1.2 to 1.3 Å away from it. At a charge of −2, with one unpaired electron and 74% of the atoms' spin on one As, it has 5 Ca at 3.02 to 3.67 Å and 3 Cl at 3.02 to 3.66 Å, and one Cl atom has moved 1.4 Å away from it. At a charge of −1, it has 1 Cl at 2.35 Å, and one Cl atom has moved 1.3 Å away from it. At a charge of +1, it has 1 As at 2.48 Å, 2 Cl at 2.61 Å and 1 Ca at 2.77 Å, and one Ca atom has moved 0.9 Å away from it.", "The charge −2 is stable by only 0.06 eV, which is within this method's error, so it may not be stable at all. HSE06 often makes so wide a gap too narrow, by a few tenths of an eV or, in the widest, by over 2 eV, so levels may lie further from one edge or both than is given, and one just inside the true gap may be missed."]}, "run_times": {"this_property": ["Our DFT code, r²SCAN single point, 2 runs (7 atoms): 3 s (54 k-points) and 5 s (256 k-points) on 4 vCPUs (Intel Xeon).", "Our DFT code, r²SCAN single point with band energies, 3 runs (7 atoms): from 3 s (54 k-points, bands at 3 k-points) to 6 s (54 k-points, bands at 36 k-points) on 4 vCPUs (Intel Xeon), summing to 13 s.", "Our DFT code, HSE06 single point (7 atoms, 54 k-points): 40 s on 16 vCPUs (Intel Xeon).", "Our DFT code, r²SCAN DFPT Γ-point phonons, permittivity and Born charges with their ground state (7 atoms, 5×5×5 k-mesh, 6×6×6 k-mesh for the field's response in a reduced basis): 52 s on 16 vCPUs (Intel Xeon).", "pydefect, finite-size charge corrections, 29 runs: 2 to 4 s each on 4 vCPUs (AMD EPYC), summing to 62 s.", "Its runs, timed or not, include those on the perfect crystal, and the semilocal search for the defect's structures."]}}